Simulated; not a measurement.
{"formula": "Cu2Al2Te3Se", "space_group": "C2", "property": "vacancy", "of": {"defect": "Cu vacancy", "charge": 0}, "method": {"name": "r²SCAN+rVV10 supercell, relaxed in a fixed cell", "program": "dft", "known_error": "In 25 pure metals the vacancy's energy was 0.3 eV from the measured one on average and up to 1.1 eV off, and five vacancies other than O's in compounds with a gap were 0.2 to 1.1 eV too low; no alloy or metallic compound was checked, and of magnetic compounds only two oxides, whose O vacancies were 0.3 and 0.9 eV too high."}, "notes": ["It is in a supercell of 64 atoms that repeats every 11.8 Å.", "In the compound the chemical potential of Cu is at most its element's, and wherever it is lower, the vacancy costs less by as much.", "This functional tends to spread holes that may really be localised, with a distortion and a deep level, and no starting structure was made to localise a single one.", "Only the neutral defect was calculated, though in a crystal with a gap a charged one may cost less.", "The values leave out spin–orbit coupling.", "The remaining notes are on the crystal's structure and ground state.", "r²SCAN+rVV10 puts Cu's and Ag's filled d levels too high, so such a compound's gap is typically 0.6 to 1.1 eV too narrow, and can close."], "caution": "Some of these results are doubtful; see the notes after them.", "values": {"formation_energy_with_its_atom_put_in_its_element_eV": 0.18, "the_same_with_no_atom_moved_eV": 0.36, "element_as": "fcc Cu (space group Fm-3m)", "change_of_net_moment_muB": null}, "structure": {"cell": {"a": 13.076, "b": 5.901, "c": 5.909, "beta": 116.39}, "sites": [["Cu", "4c", 0.1195, 0, 0.8569], ["Al", "4c", 0.1204, 0.474, 0.3827], ["Te", "2a", 0, 0.7421, 0], ["Te", "4c", 0.2498, 0.7359, 0.7594], ["Se", "2b", 0, 0.236, 0.5]], "relaxed_in": "r²SCAN+rVV10", "starting_structure": "a calculated one from the Open Quantum Materials Database"}, "ground_state": {"method": "r²SCAN+rVV10", "program": "dft", "energy_above_hull_meV_per_atom": 13, "magnetic_order": "none"}, "notes_on_the_results": {"notes": ["Relaxing moves the nearest atoms: 1 Se by 0.04 Å inwards; 3 Te by 0.12 Å inwards on average.", "It has no moment in this cell, where both spins share an odd number of electrons equally, though a lone vacancy would have at least one unpaired. The crystal's gap in r²SCAN+rVV10 is 1.41 eV, and the vacancy leaves 1.0 holes in the valence band or near it. Electrons or holes crowd the band of so small a cell, and an estimate of that, 0.15 eV, has been taken off the energy. Even so, the vacancy's energy can lie 0.5 eV from a lone one's.", "A learned potential (PET-OMat) gave DFT its first guess, and found no other low minimum by pushing the atoms around this vacancy."]}, "run_times": {"this_property": ["The learned potential PET-OMat, relaxations of a supercell with a vacancy (63 atoms, 1 defect position): 36 s on 16 vCPUs (AMD EPYC).", "r²SCAN+rVV10 relaxation in a fixed cell, 2 runs (5 k-points, 4 steps): 51 s (63 atoms) and 54 s (64 atoms) on 16 vCPUs (Intel Xeon).", "r²SCAN+rVV10 single point, 4 runs (63 atoms): from 32 s (5 k-points) to 88 s (5 k-points, spin-polarised) on 16 vCPUs (Intel Xeon), summing to 4.1 min.", "r²SCAN+rVV10 single point, 2 runs (8 atoms): 16 s (40 k-points) and 34 s (96 k-points) on 4 vCPUs (Intel Xeon).", "Together these used 1.8 vCPU-hours.", "Its runs, timed or not, include those on the perfect crystal, but not any shared ones behind its element's energy."]}}